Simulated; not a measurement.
{"formula": "C10H17N3PbS2", "space_group": "P-1", "property": "refractive index and optical absorption", "method": {"name": "r²SCAN+rVV10 by independent particles, moved to HSE06's gap, without excitons, local fields, phonons or spin–orbit coupling", "program": "dft", "known_error": "In our tests on 54 crystals with direct gaps over 1.2 eV, it missed the refractive index measured below the gap by 3% on average, while Abbe numbers were about a quarter too high, and absorption near the edge was often only half the measured."}, "notes": ["Local fields would lower the index and the absorption most for light polarised perpendicular to its chains. If p, d or f levels of Pb form a band edge, spin–orbit coupling mixes them, which can shrink the spread between polarisations.", "The onsets share the error of HSE06's gap. In our tests on 56 compounds of Tl, Pb or Bi, HSE06 without spin–orbit coupling missed the measured gap by 0.5 eV on average, and was usually too wide.", "Coordinates of k are in the reciprocal axes of the conventional cell.", "The remaining notes are on the crystal's structure and ground state.", "The gap in r²SCAN+rVV10 is typically 20 to 30% too narrow, by our tests.", "With spin–orbit coupling a gap in r²SCAN+rVV10 is usually too narrow, so it needn't be nearer the real one than the gap without."], "caution": "Some of these results are doubtful; see the notes after them.", "structure": {"cell": {"a": 7.243, "b": 10.123, "c": 10.185, "alpha": 59.26, "beta": 88.19, "gamma": 85.33}, "sites": [["N", "2i", 0.0686, 0.1144, 0.1752], ["N", "2i", 0.2247, 0.3756, 0.163], ["N", "2i", 0.4196, 0.3087, 0.4342], ["H", "2i", 0.0239, 0.2725, 0.9362], ["H", "2i", 0.0582, 0.927, 0.7856], ["H", "2i", 0.083, 0.6753, 0.937], ["H", "2i", 0.101, 0.2248, 0.6729], ["H", "2i", 0.1021, 0.4185, 0.1838], ["H", "2i", 0.1427, 0.0428, 0.1475], ["H", "2i", 0.1896, 0.4781, 0.9222], ["H", "2i", 0.1981, 0.4213, 0.7243], ["H", "2i", 0.3357, 0.306, 0.0156], ["H", "2i", 0.254, 0.5161, 0.3246], ["H", "2i", 0.3629, 0.5828, 0.0599], ["H", "2i", 0.2947, 0.792, 0.0686], ["H", "2i", 0.3814, 0.3005, 0.5346], ["H", "2i", 0.3774, 0.853, 0.262], ["H", "2i", 0.4418, 0.7246, 0.5585], ["H", "2i", 0.5047, 0.4072, 0.1463], ["H", "2i", 0.4931, 0.5412, 0.2963], ["Pb", "2i", 0.2481, 0.1092, 0.3991], ["C", "2i", 0.0436, 0.2711, 0.0432], ["C", "2i", 0.0558, 0.6139, 0.5308], ["C", "2i", 0.0553, 0.3453, 0.5968], ["C", "2i", 0.1108, 0.4565, 0.6254], ["C", "2i", 0.2067, 0.3638, 0.0267], ["C", "2i", 0.3765, 0.4647, 0.1584], ["C", "2i", 0.3852, 0.4668, 0.3059], ["C", "2i", 0.3853, 0.8836, 0.0376], ["C", "2i", 0.4522, 0.9633, 0.8875], ["C", "2i", 0.4326, 0.9181, 0.1473], ["S", "2i", 0.1179, 0.7494, 0.5777], ["S", "2i", 0.3964, 0.9097, 0.7552]], "relaxed_in": "r²SCAN+rVV10", "starting_structure": "a measured one from the Crystallography Open Database"}, "values": {"refractive_index_at_long_wavelengths": 1.99, "electronic_permittivity": 3.96, "refractive_index_at_589_nm": 2.11, "refractive_index_at_589_nm_by_polarisation": {"at 45° from a": 1.99, "at 46° from a": 2.01, "at 28° from c": 2.3}, "birefringence_at_long_wavelengths": 0.211, "birefringence_at_589_nm": 0.315, "abbe_number": 9.0, "onset_of_direct_absorption_at_1_per_μm_eV": 2.9, "onset_above_band_gap_eV": 0.01, "onset_of_direct_absorption_at_10_per_μm_eV": 3.24, "direct_absorption_at_589_nm_per_μm": 0, "efficiency_of_an_ideal_solar_cell_0.5_μm_thick_by_direct_absorption_percent": 5.7}, "ground_state": {"method": "r²SCAN+rVV10", "program": "dft", "energy_above_hull_meV_per_atom": 140, "magnetic_order": "none"}, "notes_on_the_results": {"notes": ["Every transition is moved up by 0.56 eV, which makes the least direct gap 2.89 eV, as in HSE06. That is also its band gap.", "The transition across r²SCAN+rVV10's least direct gap, at the zone-boundary point k = (0, 0.5, 0.5), is allowed: its Kane energy 2|p|²/m is 1.46 eV, as a mean over polarisations.", "Some polarisation reaches 1 per μm at 2.89 eV, and at 3.36 eV all of them do, a spread of 0.48 eV. The first polarisation lies at 28° from c and the last nearly perpendicular to the bc plane, 85° apart.", "Up to 10 eV, the mean ε₂, smoothed by 0.1 eV, has peaks of 3.0 at 3.5 eV, 2.7 at 4.1 eV, 4.5 at 5.9 eV and 3.2 at 6.8 eV.", "Sunlight (AM1.5G) offers 2.5 mA/cm² above the band gap of 2.89 eV, of which a film 500 nm thick on a mirror, with no reflection at its front, absorbs 2.4. With only the radiative loss of a perfect absorber with that gap, a film's efficiency would be 5.7%.", "Spin–orbit coupling, which is left out, narrows the least direct gap by 0.20 eV, and may move the onsets by as much. The Abbe number would be lower, with the edge so near to blue light.", "The remaining notes are on the crystal's structure and ground state.", "Its volume ends 5% smaller than in the measured structure from which it began. The calculation leaves out thermal and zero-point expansion."]}, "run_times": {"this_property": ["HSE06 single point with band energies (66 atoms, 18 k-points, bands at 7 k-points): 39 s on 32 vCPUs (Intel Xeon).", "r²SCAN+rVV10 single point with independent-particle optics (66 atoms, 36 k-points, 255 bands, k·p interpolation between the k-points): 83 s on 16 vCPUs (Intel Xeon).", "r²SCAN+rVV10 single point with independent-particle optics (66 atoms, 36 k-points, 1 k-point for the optics, 85 empty bands): 53 s on 16 vCPUs (Intel Xeon).", "Together these used 57 vCPU-minutes."]}}